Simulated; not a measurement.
{"series": "Crystals of M(C8H19N2)Cl2 (C8H19N2 is CN(C)CC[N-]C(C)(C)C)", "what_changes": "the metal M, or the crystal's form", "about": "These values are gathered from the members' own records, and the series may have further members that aren't given here. A pair of members is compared in the methods that have both. The methods disagree on it if two put it in opposite orders, each by more than any stated margin, and it's otherwise too close to tell if one is within that margin. Signs are counted likewise. A percentage is null where the mean size is within the margin. Agreement between methods doesn't show that they're right.", "quantities": [{"quantity": "the static energy of sublimation, in kJ/mol", "methods_and_checks": ["Plane-wave PAW DFT in VASP 6.6.1, at 520 eV, without spin–orbit coupling. rev-vdW-DF2 relaxed the crystal, with its cell and in its starting symmetry unless a mode at Γ proved clearly unstable, and the free molecule. r²SCAN-D4, r²SCAN+rVV10 and, in all but the dearest crystals, PBE0-D4 are single points on those structures. The compound is taken to stay this crystal and to evaporate whole: melting, other crystal forms, the loss of a ligand and decomposition weren't calculated, so a value doesn't show that it can be sublimed. In a check against measurements, rev-vdW-DF2 met our marks for enthalpies and temperatures, but missed our mark for changes between like compounds. They're mostly halides, carbonyls, cyclopentadienyls and β-diketonates, with no amide or alkoxide. Some vibrations, single points and gases' shapes were redone after its first scores. On 69 measured crystals the enthalpy's mean error was 13% in rev-vdW-DF2, 13% in r²SCAN-D4, 19% in r²SCAN+rVV10 and 11% in PBE0-D4, with biases of +8%, +3%, +17% and +3%. Part of that is the measurements', as two of one compound differ by 13% on average, in the 39 that have several. In rev-vdW-DF2 the change between 92 like pairs was off by 14 kJ/mol (81% of its mean size), with the right sign in 40 of the 53 changes of 10 kJ/mol or more. On 29, the kelvins at which a measured pressure is reached were off by 8%, 12%, 8% and 12%, in that order of methods, and the pressures by a mean 1.0, 1.6, 1.0 and 1.7 powers of ten. For the 16 metal-organics, hypothetical packings included, log10 of the calculated pressure over the measured one averaged +1.2, +1.9, +0.1 and +2.4, and 9 M(acac)3's entropies of sublimation were 12 to 20% too high, which r²SCAN+rVV10's high enthalpies offset. Hypothetical packings were off by 24% in 25 enthalpies and 15% in 6 temperatures, in rev-vdW-DF2. The worst temperature, ZrBr4's, was off by -44%."], "members": [{"member": "Al(C8H19N2)Cl2 in P2_1, COD 7047036", "rev-vdW-DF2": 114.0, "r²SCAN-D4": 102.5, "r²SCAN+rVV10": 115.0, "PBE0-D4": 101.9}, {"member": "Ga(C8H19N2)Cl2 in P2_1, hypothetical, packed as its analogue in COD 7047036", "rev-vdW-DF2": 117.6, "r²SCAN-D4": 109.5, "r²SCAN+rVV10": 120.4, "PBE0-D4": 110.1}], "agreement": {"margin": 2.0, "all methods": {"on_each_member's_sign": {"agree": 2, "disagree": 0}, "on_each_pair's_order": {"agree": 1, "disagree": 0}}, "r²SCAN-D4 against rev-vdW-DF2": {"on_each_member's_sign": {"agree": 2, "disagree": 0}, "on_each_pair's_order": {"agree": 1, "disagree": 0}, "mean_difference": -9.8, "mean_absolute_difference_as_percent_of_the_mean_size": 8.5, "mean_absolute_difference_in_changes_between_members_as_percent_of_their_mean_size": 94.4}, "r²SCAN+rVV10 against rev-vdW-DF2": {"on_each_member's_sign": {"agree": 2, "disagree": 0}, "on_each_pair's_order": {"agree": 1, "disagree": 0}, "mean_difference": 1.9, "mean_absolute_difference_as_percent_of_the_mean_size": 1.6, "mean_absolute_difference_in_changes_between_members_as_percent_of_their_mean_size": 50.0}, "PBE0-D4 against rev-vdW-DF2": {"on_each_member's_sign": {"agree": 2, "disagree": 0}, "on_each_pair's_order": {"agree": 1, "disagree": 0}, "mean_difference": -9.8, "mean_absolute_difference_as_percent_of_the_mean_size": 8.5, "mean_absolute_difference_in_changes_between_members_as_percent_of_their_mean_size": 127.8}}}]}